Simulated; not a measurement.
{"material": "amorphous Hf₀.₆Si₀.₄O₂ on GaP", "family": "amorphous insulators on silicon, germanium and other cubic channels", "design": {"channel": "GaP", "host": "Hf", "guest": "Si", "share": 0.4, "nitrogen": 0}, "what": "one periodic stack of amorphous Hf₀.₆Si₀.₄O₂ and GaP(001), with two interfaces", "formula": "Ga48Hf24O92P40Si16", "method": "A stack is periodic, with two abrupt interfaces on GaP(001), and has no native oxide, interlayer, hydrogen or fixed charge. Both of the channel's faces end in Ga. The insulator has just enough extra anions to take the electrons of the faces' cut bonds. The insulator was melted and quenched between the faces by the learned potential PET-MAD, with every mass set to 25 u, under restraints that keep the channel whole, its back bonds free of anions, the anions apart and the film unpolarised. Then r²SCAN relaxed it for up to about eight steps at one k-point, with the channel's inner planes held, and lined up the two sides by the potentials at their atoms. The insulator's edges are medians over 6 cells of the glass alone, which PET-MAD quenched and r²SCAN relaxed. They are from PBE0 with 1/ε∞ of exact exchange, in one snapshot of PET-MAD's zero-point and 300 K vibrations. The channel's edges are HSE06's at r²SCAN's lattice, with the valence edge raised as spin–orbit coupling raises r²SCAN's. The code is our DFT code, but for the channel's lattice and spin–orbit shift and the glass's ε∞, which are VASP's.", "check_against_measurements": {"summary": "This method failed its check, against internal photoemission from one group on 12 channels and photoemission from seven groups on silicon. Between channels, a change in the insulator's conduction edge over the channel's valence edge was 0.68 eV off (root mean square), where 0.5 was allowed and predicting no change gives 0.70. A change of insulator was 0.69 eV off for electrons, against 0.64, and 0.87 for holes, against 0.92. Without silica, both were about twice as far off as predicting no change. Against internal photoemission, the conduction edges of insulators other than silica lay 0.5 eV too low on silicon, on average, and 0.5 eV too high on germanium. Barriers for holes were 0.7 eV too high on average, and Al₂O₃'s and HfO₂'s on silicon 0.9 to 2.3 eV too high. Nine of the alloy channels weren't compared, SiGe among them. The channel's gap, which the barrier for electrons subtracts, is unchecked, as are the density, the permittivity and the bonds.", "properties": {}}, "caveats": ["The potential feels no long-range field, and it sets where the ions near the interface end up, and so the interface's dipole. Melting eight pairs again in r²SCAN moved their mean barriers by up to 0.7 eV, and the standard errors leave that out.", "A stack has a gap if r²SCAN gives it over 0.3 eV at its one k-point. The others are averaged in, and the mean is unsound if they are the majority.", "By our own rule, a cell is partly crystallised if its cations' strongest Bragg peak is over half a perfect crystal's. Glassy ones have 0.15 to 0.4 of it, and some lie between.", "The hybrid's gaps of these glasses can miss those of real films by about 2 eV either way. Silica's is 9.9 eV against a measured 8.9 (Afanas'ev and Stesmans, 2000)."], "this_stack": {"electron_barrier_ev": 1.944, "hole_barrier_ev": 3.191, "r2scan_gap_at_one_k_point_ev": 2.05}, "mean_of_all_stacks": {"electron_barrier_ev": 2.236, "hole_barrier_ev": 2.903, "percent_with_a_gap": 100.0}, "partly_crystallised": false, "strongest_bragg_peak_of_the_cations": 0.274, "mean_atom_of_the_channel_faces": {"bonds_to_insulator_anions": 2.0, "bonds_to_insulator_cations": 0.0, "bonds_along_the_face": 0.0, "share_with_under_four_bonds": 0.062}, "largest_force_left_ev_angstrom": 0.072, "quench_ps": 13.8, "structure_from_learned_potential": {"lattice_angstrom": [[10.9, 0.0, 0.0], [0.0, 10.9, 0.0], [0.0, 0.0, 32.039]], "sites_fractional": [["Ga", 0.0056, 0.0118, 0.4148], ["Ga", 0.2376, 0.2248, 0.4284], ["Ga", 0.0218, 0.5167, 0.4295], ["Ga", 0.2192, 0.7424, 0.4282], ["Ga", 0.5216, 0.0215, 0.4258], ["Ga", 0.7313, 0.2354, 0.4295], ["Ga", 0.4677, 0.471, 0.4279], ["Ga", 0.7912, 0.7891, 0.4097], ["P", 0.1248, 0.3709, 0.3866], ["P", 0.3724, 0.1165, 0.3836], ["P", 0.125, 0.8733, 0.3791], ["P", 0.3712, 0.6274, 0.388], ["P", 0.6257, 0.3787, 0.3869], ["P", 0.8655, 0.1349, 0.3814], ["P", 0.6273, 0.8841, 0.3805], ["P", 0.8826, 0.6202, 0.3827], ["Ga", 0.001, 0.2563, 0.3412], ["Ga", 0.2523, 0.9981, 0.3392], ["Ga", 0.001, 0.7494, 0.3383], ["Ga", 0.2503, 0.4981, 0.3432], ["Ga", 0.4983, 0.2501, 0.3425], ["Ga", 0.7527, 0.0053, 0.3377], ["Ga", 0.4974, 0.7458, 0.342], ["Ga", 0.7478, 0.4995, 0.3413], ["P", 0.125, 0.125, 0.2977], ["P", 0.375, 0.375, 0.2977], ["P", 0.125, 0.625, 0.2977], ["P", 0.375, 0.875, 0.2977], ["P", 0.625, 0.125, 0.2977], ["P", 0.875, 0.375, 0.2977], ["P", 0.625, 0.625, 0.2977], ["P", 0.875, 0.875, 0.2977], ["Ga", 0.0, 0.0, 0.2552], ["Ga", 0.25, 0.25, 0.2552], ["Ga", 0.0, 0.5, 0.2552], ["Ga", 0.25, 0.75, 0.2552], ["Ga", 0.5, 0.0, 0.2552], ["Ga", 0.75, 0.25, 0.2552], ["Ga", 0.5, 0.5, 0.2552], ["Ga", 0.75, 0.75, 0.2552], ["P", 0.125, 0.375, 0.2126], ["P", 0.375, 0.125, 0.2126], ["P", 0.125, 0.875, 0.2126], ["P", 0.375, 0.625, 0.2126], ["P", 0.625, 0.375, 0.2126], ["P", 0.875, 0.125, 0.2126], ["P", 0.625, 0.875, 0.2126], ["P", 0.875, 0.625, 0.2126], ["Ga", 0.0, 0.25, 0.1701], ["Ga", 0.25, 0.0, 0.1701], ["Ga", 0.0, 0.75, 0.1701], ["Ga", 0.25, 0.5, 0.1701], ["Ga", 0.5, 0.25, 0.1701], ["Ga", 0.75, 0.0, 0.1701], ["Ga", 0.5, 0.75, 0.1701], ["Ga", 0.75, 0.5, 0.1701], ["P", 0.125, 0.125, 0.1276], ["P", 0.375, 0.375, 0.1276], ["P", 0.125, 0.625, 0.1276], ["P", 0.375, 0.875, 0.1276], ["P", 0.625, 0.125, 0.1276], ["P", 0.875, 0.375, 0.1276], ["P", 0.625, 0.625, 0.1276], ["P", 0.875, 0.875, 0.1276], ["Ga", 0.0003, 0.999, 0.0835], ["Ga", 0.2493, 0.2549, 0.0831], ["Ga", 0.9979, 0.5008, 0.0843], ["Ga", 0.2443, 0.7611, 0.0843], ["Ga", 0.4973, 0.9996, 0.0827], ["Ga", 0.7552, 0.2474, 0.0853], ["Ga", 0.5018, 0.4943, 0.0842], ["Ga", 0.7502, 0.7519, 0.0869], ["P", 0.1237, 0.381, 0.0395], ["P", 0.3731, 0.1301, 0.0382], ["P", 0.1233, 0.8872, 0.0367], ["P", 0.3757, 0.6343, 0.0463], ["P", 0.6318, 0.3629, 0.0415], ["P", 0.8771, 0.1239, 0.0397], ["P", 0.6355, 0.8764, 0.0424], ["P", 0.8709, 0.6309, 0.0449], ["Ga", 0.009, 0.241, 0.9967], ["Ga", 0.2283, 0.0388, 0.992], ["Ga", 0.9931, 0.7484, 0.9986], ["Ga", 0.2306, 0.542, 0.0037], ["Ga", 0.5396, 0.2074, 0.9978], ["Ga", 0.7555, 0.0008, 0.994], ["Ga", 0.5226, 0.7345, 0.0047], ["Ga", 0.7364, 0.5141, 0.0025], ["O", 0.2717, 0.1845, 0.4875], ["Hf", 0.1771, 0.2758, 0.9076], ["O", 0.095, 0.1161, 0.4474], ["O", 0.2982, 0.842, 0.6222], ["O", 0.2409, 0.9206, 0.7362], ["O", 0.1093, 0.8196, 0.6842], ["O", 0.9898, 0.8408, 0.7481], ["Si", 0.2556, 0.9019, 0.9023], ["O", 0.1223, 0.6293, 0.4509], ["O", 0.8959, 0.0345, 0.8646], ["O", 0.209, 0.0614, 0.5624], ["O", 0.9429, 0.987, 0.6437], ["O", 0.1317, 0.1612, 0.9648], ["O", 0.0936, 0.0795, 0.8105], ["O", 0.9985, 0.5882, 0.9084], ["O", 0.5526, 0.3945, 0.6998], ["Si", 0.9455, 0.4498, 0.9318], ["Si", 0.9626, 0.1048, 0.6739], ["O", 0.806, 0.0738, 0.9391], ["Hf", 0.5098, 0.9508, 0.9206], ["O", 0.6572, 0.9423, 0.659], ["Hf", 0.2937, 0.8052, 0.681], ["Si", 0.4007, 0.8348, 0.4901], ["O", 0.4975, 0.3388, 0.8701], ["O", 0.6773, 0.5279, 0.6382], ["O", 0.2099, 0.7639, 0.9073], ["O", 0.9084, 0.4014, 0.6092], ["Hf", 0.0843, 0.4022, 0.6402], ["O", 0.3835, 0.909, 0.8774], ["Hf", 0.0817, 0.492, 0.8026], ["O", 0.4197, 0.5708, 0.5605], ["O", 0.6233, 0.5382, 0.8924], ["O", 0.4532, 0.3189, 0.7942], ["O", 0.7521, 0.9731, 0.5052], ["Hf", 0.3544, 0.4122, 0.8366], ["Hf", 0.9626, 0.6912, 0.7098], ["O", 0.0105, 0.2179, 0.6439], ["O", 0.3707, 0.3412, 0.4428], ["Hf", 0.8154, 0.2355, 0.6155], ["O", 0.4557, 0.4274, 0.6242], ["O", 0.8282, 0.6192, 0.7406], ["O", 0.4084, 0.8744, 0.5387], ["Hf", 0.348, 0.9721, 0.5842], ["O", 0.6611, 0.8778, 0.8994], ["O", 0.9942, 0.9667, 0.5119], ["O", 0.1184, 0.6449, 0.9769], ["Hf", 0.6789, 0.2573, 0.7152], ["O", 0.325, 0.5288, 0.9536], ["O", 0.094, 0.5738, 0.7416], ["Si", 0.528, 0.0089, 0.6678], ["O", 0.8472, 0.755, 0.5038], ["O", 0.3451, 0.2452, 0.9247], ["O", 0.9035, 0.4592, 0.7976], ["O", 0.5271, 0.118, 0.7035], ["Hf", 0.8393, 0.5836, 0.6216], ["O", 0.8239, 0.6306, 0.8526], ["Hf", 0.6955, 0.1343, 0.5257], ["O", 0.4324, 0.6871, 0.4878], ["O", 0.6364, 0.6426, 0.5265], ["Si", 0.0926, 0.9188, 0.7243], ["O", 0.5313, 0.1184, 0.8889], ["Si", 0.956, 0.6707, 0.8676], ["Si", 0.4987, 0.5903, 0.518], ["Hf", 0.8324, 0.9061, 0.9105], ["O", 0.8483, 0.5186, 0.9611], ["O", 0.2784, 0.5034, 0.7875], ["O", 0.3685, 0.5668, 0.877], ["Si", 0.5807, 0.4184, 0.6512], ["O", 0.4841, 0.0468, 0.7974], ["O", 0.9558, 0.8104, 0.8816], ["Hf", 0.7966, 0.9035, 0.6241], ["O", 0.5857, 0.0491, 0.9747], ["O", 0.4797, 0.7733, 0.9484], ["O", 0.8222, 0.1573, 0.6823], ["O", 0.07, 0.6449, 0.8365], ["Hf", 0.4893, 0.5969, 0.9257], ["O", 0.6027, 0.147, 0.4534], ["Hf", 0.8862, 0.3749, 0.5221], ["O", 0.3506, 0.3479, 0.5529], ["Si", 0.8745, 0.9005, 0.4939], ["O", 0.9136, 0.2983, 0.9519], ["O", 0.2687, 0.1613, 0.7608], ["O", 0.7802, 0.7518, 0.5837], ["O", 0.8918, 0.8936, 0.4421], ["O", 0.1426, 0.9857, 0.8842], ["O", 0.7992, 0.3886, 0.7254], ["Hf", 0.2567, 0.5012, 0.7256], ["O", 0.305, 0.9681, 0.9463], ["Hf", 0.1937, 0.5852, 0.9108], ["O", 0.1068, 0.3164, 0.7867], ["O", 0.2192, 0.4685, 0.605], ["Hf", 0.5651, 0.2022, 0.8204], ["O", 0.4645, 0.0488, 0.6248], ["O", 0.9966, 0.5575, 0.6593], ["O", 0.7515, 0.2887, 0.559], ["Hf", 0.847, 0.2094, 0.8976], ["O", 0.3287, 0.6355, 0.6943], ["O", 0.5093, 0.4637, 0.4898], ["Si", 0.3586, 0.4562, 0.587], ["O", 0.6769, 0.4837, 0.7931], ["O", 0.8463, 0.554, 0.5535], ["O", 0.8546, 0.744, 0.6584], ["Hf", 0.4208, 0.2797, 0.5029], ["Hf", 0.1113, 0.1121, 0.5136], ["O", 0.5042, 0.9088, 0.4658], ["O", 0.52, 0.1549, 0.5326], ["Hf", 0.3955, 0.0457, 0.7471], ["Si", 0.1836, 0.1986, 0.8], ["O", 0.8867, 0.3989, 0.887], ["O", 0.0498, 0.0581, 0.7115], ["O", 0.9286, 0.4569, 0.4715], ["O", 0.4412, 0.9139, 0.6956], ["O", 0.5978, 0.594, 0.9812], ["Si", 0.0427, 0.0588, 0.8572], ["O", 0.099, 0.4173, 0.939], ["O", 0.7893, 0.253, 0.4842], ["O", 0.1876, 0.3774, 0.6891], ["O", 0.7225, 0.2649, 0.8562], ["O", 0.1768, 0.4351, 0.8652], ["Si", 0.4873, 0.2479, 0.9099], ["Si", 0.7964, 0.4885, 0.7628], ["O", 0.2685, 0.851, 0.4685], ["O", 0.5661, 0.2948, 0.9491], ["O", 0.6619, 0.2907, 0.6422], ["O", 0.2609, 0.2333, 0.8434], ["O", 0.7693, 0.0673, 0.5872], ["O", 0.8722, 0.8562, 0.9703], ["Si", 0.7742, 0.6785, 0.5389], ["Hf", 0.7387, 0.4701, 0.8519], ["O", 0.0171, 0.2557, 0.5334], ["O", 0.6742, 0.1987, 0.7716], ["O", 0.0323, 0.197, 0.8792]]}, "structure_after_r2scan": {"lattice_angstrom": [[10.9, 0.0, 0.0], [0.0, 10.9, 0.0], [0.0, 0.0, 32.039]], "sites_fractional": [["Ga", 0.0041, 0.0091, 0.4152], ["Ga", 0.2358, 0.2212, 0.4284], ["Ga", 0.018, 0.5113, 0.4304], ["Ga", 0.2184, 0.7351, 0.4301], ["Ga", 0.5128, 0.0167, 0.4264], ["Ga", 0.7203, 0.2305, 0.4324], ["Ga", 0.4644, 0.4643, 0.4281], ["Ga", 0.7872, 0.7858, 0.4107], ["P", 0.1223, 0.3685, 0.3867], ["P", 0.3694, 0.114, 0.383], ["P", 0.1253, 0.8697, 0.3805], ["P", 0.3698, 0.6236, 0.3886], ["P", 0.6231, 0.3745, 0.3873], ["P", 0.8604, 0.1326, 0.3834], ["P", 0.6264, 0.8849, 0.3808], ["P", 0.8796, 0.6177, 0.3835], ["Ga", 0.9977, 0.2537, 0.3416], ["Ga", 0.2491, 0.9951, 0.339], ["Ga", 0.9993, 0.7478, 0.339], ["Ga", 0.2484, 0.4966, 0.3432], ["Ga", 0.4971, 0.2476, 0.3422], ["Ga", 0.7524, 0.004, 0.3379], ["Ga", 0.4961, 0.7447, 0.3423], ["Ga", 0.7462, 0.4976, 0.3413], ["P", 0.125, 0.125, 0.2977], ["P", 0.375, 0.375, 0.2977], ["P", 0.125, 0.625, 0.2977], ["P", 0.375, 0.875, 0.2977], ["P", 0.625, 0.125, 0.2977], ["P", 0.875, 0.375, 0.2977], ["P", 0.625, 0.625, 0.2977], ["P", 0.875, 0.875, 0.2977], ["Ga", 0.0, 0.0, 0.2552], ["Ga", 0.25, 0.25, 0.2552], ["Ga", 0.0, 0.5, 0.2552], ["Ga", 0.25, 0.75, 0.2552], ["Ga", 0.5, 0.0, 0.2552], ["Ga", 0.75, 0.25, 0.2552], ["Ga", 0.5, 0.5, 0.2552], ["Ga", 0.75, 0.75, 0.2552], ["P", 0.125, 0.375, 0.2126], ["P", 0.375, 0.125, 0.2126], ["P", 0.125, 0.875, 0.2126], ["P", 0.375, 0.625, 0.2126], ["P", 0.625, 0.375, 0.2126], ["P", 0.875, 0.125, 0.2126], ["P", 0.625, 0.875, 0.2126], ["P", 0.875, 0.625, 0.2126], ["Ga", 0.0, 0.25, 0.1701], ["Ga", 0.25, 0.0, 0.1701], ["Ga", 0.0, 0.75, 0.1701], ["Ga", 0.25, 0.5, 0.1701], ["Ga", 0.5, 0.25, 0.1701], ["Ga", 0.75, 0.0, 0.1701], ["Ga", 0.5, 0.75, 0.1701], ["Ga", 0.75, 0.5, 0.1701], ["P", 0.125, 0.125, 0.1276], ["P", 0.375, 0.375, 0.1276], ["P", 0.125, 0.625, 0.1276], ["P", 0.375, 0.875, 0.1276], ["P", 0.625, 0.125, 0.1276], ["P", 0.875, 0.375, 0.1276], ["P", 0.625, 0.625, 0.1276], ["P", 0.875, 0.875, 0.1276], ["Ga", 0.0002, 0.9967, 0.0833], ["Ga", 0.249, 0.2533, 0.0839], ["Ga", 0.9994, 0.4993, 0.0847], ["Ga", 0.2459, 0.7593, 0.0842], ["Ga", 0.4989, 0.9985, 0.0825], ["Ga", 0.7544, 0.2482, 0.0856], ["Ga", 0.5029, 0.4946, 0.0846], ["Ga", 0.7522, 0.7513, 0.086], ["P", 0.1253, 0.3787, 0.0399], ["P", 0.3713, 0.1291, 0.0394], ["P", 0.1244, 0.8823, 0.0372], ["P", 0.3777, 0.6315, 0.046], ["P", 0.6321, 0.3658, 0.0419], ["P", 0.8759, 0.1254, 0.0404], ["P", 0.6363, 0.8751, 0.0402], ["P", 0.876, 0.6292, 0.045], ["Ga", 0.0109, 0.2396, 0.9972], ["Ga", 0.2284, 0.034, 0.9936], ["Ga", 0.0049, 0.7361, 0.9972], ["Ga", 0.2385, 0.5319, 0.0029], ["Ga", 0.5285, 0.2185, 0.9989], ["Ga", 0.7373, 0.023, 0.9947], ["Ga", 0.5227, 0.7294, 0.0035], ["Ga", 0.7422, 0.514, 0.0025], ["O", 0.2822, 0.1657, 0.4859], ["Hf", 0.1836, 0.2675, 0.9086], ["O", 0.0953, 0.1123, 0.448], ["O", 0.3203, 0.8585, 0.6204], ["O", 0.2533, 0.9055, 0.7343], ["O", 0.1202, 0.8094, 0.6815], ["O", 0.006, 0.822, 0.7473], ["Si", 0.257, 0.8974, 0.9044], ["O", 0.1167, 0.6249, 0.4522], ["O", 0.8983, 0.0324, 0.8679], ["O", 0.2269, 0.0564, 0.5612], ["O", 0.949, 0.9749, 0.6447], ["O", 0.1336, 0.1575, 0.9662], ["O", 0.097, 0.0736, 0.8132], ["O", 0.0029, 0.5841, 0.907], ["O", 0.5597, 0.3812, 0.7], ["Si", 0.9494, 0.4464, 0.9314], ["Si", 0.9717, 0.0911, 0.6755], ["O", 0.808, 0.0644, 0.9418], ["Hf", 0.51, 0.9464, 0.9225], ["O", 0.672, 0.927, 0.6619], ["Hf", 0.3058, 0.8006, 0.6765], ["Si", 0.4073, 0.8202, 0.4909], ["O", 0.4975, 0.3335, 0.8716], ["O", 0.6885, 0.5115, 0.6387], ["O", 0.2101, 0.7595, 0.9069], ["O", 0.9172, 0.3842, 0.6095], ["Hf", 0.0973, 0.3852, 0.6391], ["O", 0.3841, 0.9093, 0.879], ["Hf", 0.0937, 0.4849, 0.8007], ["O", 0.4292, 0.5506, 0.5592], ["O", 0.6295, 0.5352, 0.8907], ["O", 0.4591, 0.3075, 0.7951], ["O", 0.7581, 0.963, 0.5058], ["Hf", 0.3601, 0.4072, 0.8363], ["Hf", 0.9785, 0.6755, 0.7081], ["O", 0.0222, 0.2031, 0.6455], ["O", 0.3628, 0.3389, 0.4446], ["Hf", 0.8256, 0.2195, 0.6173], ["O", 0.4677, 0.4098, 0.6235], ["O", 0.8428, 0.6072, 0.7391], ["O", 0.4226, 0.8576, 0.5393], ["Hf", 0.3798, 0.983, 0.5795], ["O", 0.6648, 0.8721, 0.9057], ["O", 0.0011, 0.9538, 0.5125], ["O", 0.129, 0.6346, 0.9758], ["Hf", 0.6881, 0.2454, 0.7167], ["O", 0.3306, 0.5164, 0.9526], ["O", 0.1076, 0.561, 0.7396], ["Si", 0.5431, 0.9972, 0.6693], ["O", 0.8541, 0.7439, 0.5046], ["O", 0.3504, 0.2309, 0.9277], ["O", 0.9172, 0.4473, 0.7959], ["O", 0.5421, 0.1034, 0.7062], ["Hf", 0.8497, 0.5665, 0.6209], ["O", 0.8336, 0.6199, 0.8494], ["Hf", 0.6959, 0.1138, 0.5319], ["O", 0.4418, 0.6729, 0.4872], ["O", 0.6448, 0.626, 0.526], ["Si", 0.1056, 0.9028, 0.7232], ["O", 0.5372, 0.1131, 0.8901], ["Si", 0.9636, 0.666, 0.8652], ["Si", 0.5073, 0.573, 0.5167], ["Hf", 0.8404, 0.8946, 0.9126], ["O", 0.8566, 0.5168, 0.9618], ["O", 0.2917, 0.4996, 0.7862], ["O", 0.3735, 0.5635, 0.8763], ["Si", 0.5907, 0.4025, 0.6514], ["O", 0.4962, 0.0334, 0.7982], ["O", 0.9561, 0.8081, 0.8756], ["Hf", 0.8063, 0.8841, 0.6259], ["O", 0.5738, 0.0581, 0.9757], ["O", 0.4773, 0.7644, 0.9474], ["O", 0.8331, 0.1454, 0.6846], ["O", 0.0817, 0.6347, 0.8361], ["Hf", 0.495, 0.5873, 0.9253], ["O", 0.5775, 0.1542, 0.4561], ["Hf", 0.888, 0.3558, 0.522], ["O", 0.3802, 0.3218, 0.5511], ["Si", 0.8807, 0.8893, 0.4942], ["O", 0.9133, 0.294, 0.9529], ["O", 0.2787, 0.14, 0.7638], ["O", 0.7866, 0.7356, 0.5839], ["O", 0.893, 0.8869, 0.4425], ["O", 0.1441, 0.9859, 0.8885], ["O", 0.8096, 0.3766, 0.7249], ["Hf", 0.2738, 0.494, 0.7238], ["O", 0.3066, 0.9574, 0.9493], ["Hf", 0.1986, 0.5799, 0.9099], ["O", 0.1276, 0.3089, 0.7877], ["O", 0.2329, 0.4386, 0.6017], ["Hf", 0.5704, 0.1918, 0.8215], ["O", 0.4884, 0.0459, 0.6263], ["O", 0.0108, 0.5427, 0.6572], ["O", 0.7557, 0.2719, 0.5618], ["Hf", 0.8485, 0.2035, 0.8996], ["O", 0.3351, 0.628, 0.6902], ["O", 0.5197, 0.4479, 0.488], ["Si", 0.374, 0.4311, 0.5845], ["O", 0.6886, 0.4759, 0.7915], ["O", 0.8535, 0.538, 0.5533], ["O", 0.8658, 0.7272, 0.6578], ["Hf", 0.436, 0.2533, 0.4984], ["Hf", 0.1206, 0.0977, 0.5136], ["O", 0.5053, 0.8975, 0.4646], ["O", 0.5167, 0.1159, 0.5373], ["Hf", 0.4074, 0.0284, 0.748], ["Si", 0.1948, 0.1858, 0.8021], ["O", 0.8876, 0.3927, 0.8877], ["O", 0.0596, 0.0427, 0.7125], ["O", 0.9286, 0.4393, 0.4716], ["O", 0.4539, 0.9016, 0.6956], ["O", 0.6018, 0.5894, 0.981], ["Si", 0.0445, 0.0548, 0.8597], ["O", 0.1009, 0.4105, 0.9384], ["O", 0.781, 0.2357, 0.4869], ["O", 0.2, 0.3704, 0.6882], ["O", 0.7252, 0.2586, 0.8575], ["O", 0.1865, 0.426, 0.8654], ["Si", 0.4904, 0.242, 0.911], ["Si", 0.8091, 0.4779, 0.7617], ["O", 0.2714, 0.837, 0.4719], ["O", 0.5676, 0.2981, 0.9495], ["O", 0.6731, 0.2753, 0.6439], ["O", 0.2694, 0.221, 0.8458], ["O", 0.774, 0.0499, 0.589], ["O", 0.8997, 0.8282, 0.965], ["Si", 0.7817, 0.6634, 0.5389], ["Hf", 0.7444, 0.4632, 0.8511], ["O", 0.0213, 0.2389, 0.5332], ["O", 0.6829, 0.1928, 0.7737], ["O", 0.0353, 0.1946, 0.8807]]}, "definitions": "The barrier for holes is the channel's valence edge less the insulator's, and that for electrons is the insulator's conduction edge less the channel's. By our own rule, the glass's valence edge passes over one filled level for every 20 anions, which in oxides usually puts it 0.2 to 0.7 eV under the highest, and with nitrogen can put it further. Its conduction edge passes over up to as many empty levels that are spread over fewer than ten atoms.", "run_times": ["r²SCAN and HSE06 on the channel's crystal in our DFT code (8 atoms): 15 s on 16 vCPUs (AMD EPYC).", "melt, quench and vibrations of the glass with PET-MAD, 6 runs (105 atoms): 1,187 to 1,259 s each on 4 vCPUs (Intel Xeon).", "r²SCAN relaxation of the glass in our DFT code, 6 runs (105 atoms): 178 to 429 s each on 16 vCPUs (AMD EPYC, Intel Xeon).", "levels of the glass in our DFT code, once with HSE06 and twice with dielectric-dependent PBE0, 6 runs (105 atoms): 356 to 573 s each on 16 vCPUs (AMD EPYC, Intel Xeon).", "melt and quench of the insulator on the channel with PET-MAD, 10 runs (220 atoms): 977 to 1,707 s each on 16 vCPUs (AMD EPYC).", "r²SCAN relaxation of the stack in our DFT code, 10 runs (220 atoms): 236 to 488 s each on 16 vCPUs (Intel Xeon)."]}